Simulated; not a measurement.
{"material": "amorphous SiO₂/largely crystalline HfO₂ with an oxide layer of 75% Sr and 25% Ta", "family": "dipole layers between amorphous silica and largely crystalline hafnia", "design": {"dopant": "Sr", "codopant": "Ta", "share": 25}, "added_cations_1e14_per_cm2": {"Sr": 5.44, "Ta": 1.81}, "method": "Learned potentials made this structure. NEP89 quenched the two films, and PET-MAD relaxed them, and then, with every mass set to 25 u, melted the middle of the stack at 5000 K, held it at 3200 K for 4.5 ps, cooled it to 1400 K in 9 ps and then to 100 K, and relaxed it. r²SCAN at 500 eV (PAW, Γ point, dipole correction) then relaxed it for up to 12 steps, towards 0.12 eV/Å. Atoms tagged 0 stayed where the potentials put them, and those tagged 2 moved as one body. The undoped stacks' and crystalline oxides' values were calculated beforehand in the DFT code, with the same PAW files. A threshold shift is the vacuum step of a blank, which is the same stack with a layer of HfO₂, less this stack's.", "check_against_measurements": "This method missed its check: for six elements, differences between mean shifts were 0.32 V off, where 0.25 was allowed and predicting no change gives 0.44. That supports a large change's direction, and not its size. The other quantities are unchecked. Measured with Sr alone, in other stacks: the most negative of five caps of unknown dose (Kirsch et al., Applied Physics Letters, 2008), whose shifts were 0.25 to 0.6 V in size (Sivasubramani et al., VLSI Symposium 2007).", "limits": "There is no silicon channel, gate metal or fixed charge, and the layer was put at the interface by hand. The potentials have no explicit long-range electrostatics. PET-MAD's energies favour large dipoles more than r²SCAN's do, so it probably exaggerates differences between layers. The slab's free faces can set its gap. The melt's height is fixed by an assumed volume for each oxide, which the added thickness mostly repeats.", "note": "This is one small glass. Its step scatters from glass to glass by 0.6 to 1.2 V, depending on the layer, so only the mean of many is a prediction. A state's shares are as the DFT code divides it among the atoms, and another division would give other shares.", "zero_of_the_shifts": "The blank only adds HfO₂ to HfO₂, which should shift nothing, yet its vacuum step lies 0.26 ± 0.05 V from that of the stack with no layer, for an unknown cause. So the zero of these shifts is unsure by about that much, and those from the blank were mostly more negative than the measured ones.", "threshold_shift_of_all_cells_V": {"mean": -0.908, "standard_error": 0.078, "cells": 128, "mean_from_the_stack_with_no_layer": -0.643}, "r2SCAN": {"vacuum_step_hafnia_less_silica_eV": -1.059, "slab_gap_eV": 3.74, "highest_filled_state_shares": {"O": 0.94, "Si": 0.04, "Hf": 0.0, "Sr": 0.02, "Ta": 0.0}, "lowest_empty_state_shares": {"O": 0.38, "Si": 0.0, "Hf": 0.42, "Sr": 0.0, "Ta": 0.2}, "threshold_shift_V": 0.292, "largest_force_left_eV_per_angstrom": 0.057, "dopants": {"Sr": {"effective_coordination_number": 6.1, "oxygen_bond_angstrom": 2.568, "share_of_its_oxygens_on_Si": 0.53, "share_of_its_oxygens_on_Hf": 0.47}, "Ta": {"effective_coordination_number": 4.19, "oxygen_bond_angstrom": 1.885, "share_of_its_oxygens_on_Si": 0.22, "share_of_its_oxygens_on_Hf": 0.44}}, "Si_O_Si_bridges": 43, "oxygens_on_one_Si": 10, "O_O_bonds": 0}, "structure_from_the_learned_potentials": {"cell_angstrom": [10.5, 10.5, 29.0], "elements": "O Si Si O O Si Si O O Si O O O O O O Si Si O O O O O Si O O O O O Si O O Si Si Si O O O O O Si O Si O O Si O Si O O O O O O Si Si Si O Si O Si O O O O O Si Si Si O O O O O Hf O O O O O Hf O Hf O Hf O O O O Hf O O O O O Hf O Hf Hf O Hf O O Hf Hf O O O O Hf O O Hf O O Hf Hf O Hf Hf O Hf Hf O O O Hf O O O O Hf O Hf O O Hf Hf O O O O O O Sr Sr Ta Sr O Sr O O O Ta O O O O O Sr O Sr O", "tags": "1000100101101101111100110000111110100111001011001001100111001011001001112222122121212212112222211222212112121122122112121111112121122112221111111111111111111111111", "positions_angstrom": [[1.379, 2.247, 10.471], [0.858, 0.258, 6.518], [0.683, 7.931, 6.17], [0.767, 7.976, 7.8], [7.958, 5.054, 14.13], [5.648, 7.048, 6.425], [1.409, 3.101, 6.583], [3.638, 6.327, 12.472], [6.904, 7.275, 5.372], [6.8, 1.213, 11.941], [0.517, 9.331, 12.508], [8.52, 2.298, 8.046], [3.255, 2.425, 13.488], [7.129, 10.082, 11.829], [2.857, 6.079, 7.89], [6.814, 1.769, 10.392], [2.176, 5.781, 12.008], [4.503, 1.458, 13.986], [7.477, 7.707, 10.573], [1.746, 8.671, 10.217], [10.346, 3.455, 6.325], [1.143, 9.414, 5.636], [7.836, 1.851, 12.935], [10.449, 1.424, 10.637], [4.306, 6.373, 5.769], [8.108, 4.556, 6.824], [7.948, 8.412, 7.457], [8.141, 2.042, 5.572], [10.496, 1.356, 12.241], [7.821, 2.652, 9.478], [10.034, 7.645, 10.404], [2.07, 5.576, 10.412], [4.921, 6.63, 11.514], [8.178, 8.204, 5.836], [6.514, 8.944, 10.87], [1.36, 10.481, 8.041], [1.685, 6.778, 5.642], [3.49, 1.163, 9.636], [6.236, 9.556, 9.411], [1.084, 6.89, 12.341], [8.206, 0.493, 6.126], [6.148, 6.028, 7.573], [7.574, 5.99, 12.916], [6.993, 0.261, 7.221], [1.819, 4.498, 12.91], [0.676, 8.195, 11.459], [1.627, 2.932, 8.17], [8.802, 3.104, 6.649], [10.359, 10.428, 9.888], [5.395, 8.51, 7.154], [6.852, 3.969, 9.075], [9.236, 2.589, 10.364], [4.556, 6.181, 9.999], [9.749, 0.4, 6.64], [2.838, 5.842, 6.296], [2.625, 2.44, 9.374], [8.719, 6.73, 10.384], [6.129, 5.792, 12.184], [6.639, 9.308, 7.889], [1.596, 1.596, 5.95], [2.348, 3.586, 14.179], [2.412, 4.269, 6.01], [5.188, 8.25, 11.533], [5.272, 1.259, 12.558], [9.667, 7.594, 5.647], [8.064, 9.692, 5.131], [3.284, 5.385, 9.328], [0.899, 9.18, 8.891], [7.376, 5.182, 8.141], [8.531, 5.957, 8.993], [7.635, 7.595, 13.321], [3.585, 3.805, 9.399], [4.47, 6.543, 22.057], [4.14, 8.292, 23.868], [2.992, 10.043, 23.442], [6.949, 4.793, 23.822], [8.321, 8.389, 20.239], [9.394, 8.296, 23.866], [6.992, 10.046, 21.863], [3.058, 5.013, 19.977], [0.328, 1.293, 22.336], [8.153, 4.361, 19.427], [5.585, 4.792, 22.344], [0.907, 8.284, 20.257], [2.995, 3.043, 23.44], [1.697, 4.798, 23.818], [2.258, 8.541, 15.783], [6.998, 6.537, 21.861], [5.383, 2.06, 15.236], [8.23, 10.264, 19.708], [4.468, 3.043, 22.049], [4.466, 10.046, 22.058], [9.719, 6.547, 22.053], [1.696, 1.293, 23.808], [9.393, 4.798, 23.869], [4.488, 10.25, 19.203], [4.858, 8.357, 19.862], [8.248, 6.543, 23.446], [5.583, 1.295, 22.347], [9.391, 1.289, 23.864], [8.246, 3.044, 23.451], [5.945, 6.979, 15.678], [1.742, 3.047, 21.856], [2.624, 3.009, 19.914], [2.849, 10.314, 16.224], [6.998, 3.044, 21.864], [2.524, 9.779, 18.277], [9.718, 3.047, 22.06], [3.057, 0.948, 20.073], [1.31, 10.234, 19.776], [9.712, 10.043, 22.047], [6.952, 8.293, 23.814], [9.814, 3.142, 19.327], [1.742, 10.04, 21.855], [1.747, 6.543, 21.856], [6.5, 2.983, 19.606], [4.694, 6.218, 19.131], [4.137, 1.298, 23.868], [0.725, 2.268, 16.562], [2.995, 6.542, 23.444], [2.797, 2.004, 16.481], [4.404, 3.199, 16.858], [1.416, 6.381, 19.663], [2.795, 6.859, 18.31], [0.399, 4.643, 20.282], [4.346, 2.862, 18.834], [0.333, 4.797, 22.341], [10.001, 10.158, 18.825], [1.699, 8.295, 23.813], [0.466, 1.545, 20.3], [10.015, 6.538, 18.709], [8.246, 10.042, 23.444], [6.949, 1.297, 23.823], [8.262, 6.499, 19.795], [8.701, 7.899, 15.994], [4.139, 4.789, 23.863], [0.332, 8.297, 22.338], [5.581, 8.294, 22.344], [4.806, 5.101, 17.411], [5.795, 1.085, 20.174], [5.659, 4.748, 20.263], [7.209, 10.316, 18.005], [1.365, 2.985, 18.397], [8.436, 1.271, 15.867], [9.382, 0.041, 13.803], [9.583, 3.529, 12.88], [7.163, 8.152, 15.08], [3.569, 6.634, 15.835], [3.742, 0.095, 14.368], [2.653, 0.314, 11.741], [6.469, 2.678, 17.458], [9.606, 3.228, 17.349], [8.694, 5.73, 11.691], [6.808, 0.9, 16.499], [3.264, 4.318, 15.28], [0.789, 0.348, 16.145], [8.292, 1.836, 19.752], [6.643, 9.956, 15.114], [4.75, 0.127, 17.23], [0.216, 8.467, 17.155], [0.883, 3.137, 14.759], [7.676, 5.004, 16.717], [6.743, 6.588, 18.602]]}, "structure_after_r2SCAN": {"cell_angstrom": [10.5, 10.5, 29.0], "elements": "O Si Si O O Si Si O O Si O O O O O O Si Si O O O O O Si O O O O O Si O O Si Si Si O O O O O Si O Si O O Si O Si O O O O O O Si Si Si O Si O Si O O O O O Si Si Si O O O O O Hf O O O O O Hf O Hf O Hf O O O O Hf O O O O O Hf O Hf Hf O Hf O O Hf Hf O O O O Hf O O Hf O O Hf Hf O Hf Hf O Hf Hf O O O Hf O O O O Hf O Hf O O Hf Hf O O O O O O Sr Sr Ta Sr O Sr O O O Ta O O O O O Sr O Sr O", "tags": "1000100101101101111100110000111110100111001011001001100111001011001001112222122121212212112222211222212112121122122112121111112121122112221111111111111111111111111", "positions_angstrom": [[1.334, 2.229, 10.46], [0.858, 0.258, 6.518], [0.683, 7.931, 6.17], [0.767, 7.976, 7.8], [7.838, 4.98, 14.066], [5.648, 7.048, 6.425], [1.409, 3.101, 6.583], [3.447, 6.36, 12.431], [6.904, 7.275, 5.372], [6.725, 1.149, 11.872], [0.515, 9.272, 12.53], [8.52, 2.298, 8.046], [3.116, 2.307, 13.327], [7.079, 10.018, 11.778], [2.857, 6.079, 7.89], [6.785, 1.718, 10.329], [2.022, 5.731, 11.941], [4.367, 1.342, 13.831], [7.268, 7.596, 10.507], [1.657, 8.579, 10.224], [10.346, 3.455, 6.325], [1.143, 9.414, 5.636], [7.738, 1.798, 12.88], [10.414, 1.403, 10.622], [4.306, 6.373, 5.769], [8.108, 4.556, 6.824], [7.948, 8.412, 7.457], [8.141, 2.042, 5.572], [10.427, 1.301, 12.216], [7.795, 2.637, 9.463], [9.832, 7.717, 10.46], [1.966, 5.563, 10.341], [4.779, 6.636, 11.528], [8.178, 8.204, 5.836], [6.4, 8.897, 10.842], [1.36, 10.481, 8.041], [1.685, 6.778, 5.642], [3.444, 1.129, 9.622], [6.183, 9.556, 9.394], [0.863, 6.77, 12.281], [8.206, 0.493, 6.126], [6.148, 6.028, 7.573], [7.444, 5.942, 12.878], [6.993, 0.261, 7.221], [1.706, 4.404, 12.786], [0.557, 8.146, 11.46], [1.627, 2.932, 8.17], [8.802, 3.104, 6.649], [10.367, 10.402, 9.871], [5.395, 8.51, 7.154], [6.852, 3.969, 9.075], [9.198, 2.563, 10.356], [4.478, 6.175, 10.008], [9.749, 0.4, 6.64], [2.838, 5.842, 6.296], [2.598, 2.423, 9.389], [8.59, 6.715, 10.374], [5.951, 5.782, 12.237], [6.639, 9.308, 7.889], [1.596, 1.596, 5.95], [2.197, 3.448, 14.032], [2.412, 4.269, 6.01], [5.057, 8.258, 11.53], [5.181, 1.175, 12.43], [9.667, 7.594, 5.647], [8.064, 9.692, 5.131], [3.23, 5.365, 9.325], [0.899, 9.18, 8.891], [7.376, 5.182, 8.141], [8.536, 5.963, 8.962], [7.582, 7.544, 13.257], [3.552, 3.792, 9.438], [4.188, 6.386, 21.852], [3.858, 8.135, 23.663], [2.709, 9.886, 23.237], [6.666, 4.636, 23.617], [8.124, 8.238, 20.1], [9.111, 8.139, 23.66], [6.709, 9.889, 21.658], [2.797, 4.862, 19.781], [0.045, 1.136, 22.131], [7.909, 4.208, 19.248], [5.302, 4.635, 22.139], [0.66, 8.134, 20.037], [2.712, 2.885, 23.235], [1.414, 4.641, 23.613], [2.089, 8.412, 15.57], [6.715, 6.38, 21.656], [5.223, 1.946, 15.082], [8.02, 10.1, 19.508], [4.185, 2.886, 21.844], [4.184, 9.888, 21.853], [9.436, 6.389, 21.847], [1.413, 1.136, 23.603], [9.11, 4.641, 23.664], [4.246, 10.121, 19.012], [4.602, 8.216, 19.676], [7.965, 6.386, 23.24], [5.3, 1.138, 22.142], [9.108, 1.132, 23.659], [7.964, 2.887, 23.245], [5.722, 6.857, 15.45], [1.46, 2.89, 21.651], [2.392, 2.853, 19.742], [2.649, 10.189, 16.017], [6.715, 2.886, 21.659], [2.293, 9.657, 18.064], [9.436, 2.89, 21.855], [2.8, 0.797, 19.896], [1.067, 10.082, 19.568], [9.43, 9.886, 21.842], [6.669, 8.136, 23.609], [9.569, 2.982, 19.133], [1.46, 9.883, 21.65], [1.464, 6.385, 21.651], [6.262, 2.838, 19.434], [4.435, 6.07, 18.952], [3.854, 1.14, 23.663], [0.507, 2.109, 16.389], [2.712, 6.385, 23.238], [2.578, 1.874, 16.27], [4.202, 3.052, 16.69], [1.15, 6.226, 19.463], [2.53, 6.711, 18.111], [0.143, 4.476, 20.08], [4.1, 2.71, 18.649], [0.051, 4.64, 22.136], [9.767, 10.0, 18.587], [1.417, 8.138, 23.607], [0.18, 1.371, 20.099], [9.758, 6.37, 18.525], [7.963, 9.885, 23.239], [6.666, 1.14, 23.618], [8.009, 6.361, 19.63], [8.442, 7.732, 15.987], [3.856, 4.632, 23.658], [0.049, 8.14, 22.132], [5.298, 8.137, 22.139], [4.595, 4.96, 17.245], [5.526, 0.947, 19.984], [5.396, 4.598, 20.067], [6.945, 10.127, 17.845], [1.14, 2.783, 18.224], [8.271, 1.115, 15.785], [9.29, -0.045, 13.742], [9.453, 3.483, 12.822], [6.976, 8.055, 14.995], [3.372, 6.494, 15.651], [3.594, -0.023, 14.174], [2.547, 0.198, 11.688], [6.259, 2.538, 17.3], [9.402, 3.127, 17.156], [8.526, 5.66, 11.629], [6.615, 0.765, 16.36], [3.109, 4.178, 15.131], [0.581, 0.201, 15.902], [8.043, 1.671, 19.558], [6.442, 9.86, 14.963], [4.526, 0.035, 17.051], [0.057, 8.285, 16.958], [0.724, 3.028, 14.609], [7.475, 4.903, 16.596], [6.496, 6.462, 18.444]]}, "run_times": ["melt and quench of 2 cells with the learned potential PET-MAD, 64 runs (163 atoms): 2,571 to 5,003 s each on 4 vCPUs (AMD EPYC, Intel Xeon).", "r²SCAN relaxation, 128 runs (163 atoms): 130 to 856 s each on 16 vCPUs (AMD EPYC, Intel Xeon).", "HSE06 single point, 4 runs (163 atoms): 419 to 709 s each on 16 vCPUs (AMD EPYC, Intel Xeon)."]}